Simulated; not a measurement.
{"formula": "Rb4Pu3SnTe8", "space_group": "R-3m", "property": "band gap", "method": {"name": "HSE06, without phonons or spin–orbit coupling", "program": "dft", "known_error": "In our tests HSE06 left no gap in two magnets that are measured to have one of about 1 eV or more."}, "notes": ["The calculation keeps the crystal's symmetry, so it could miss a gap that needs orbitals or charges to order, or atoms to pair.", "The remaining notes are on the crystal's structure and ground state.", "A partly filled 5f shell has several states in r²SCAN, and a calculation can end in one that is up to 0.1 eV per atom above the lowest, with another gap and another ranking of the magnetic orders. In our tests, r²SCAN's volumes for metals with moments on plutonium ran from 6% too small to 10% too large.", "The ground state's moments on plutonium are the spins alone, without the orbital moments that spin–orbit coupling brings. The real moments on plutonium, and their order, may be quite different, and in many such metals they vanish.", "DFT can miss strong correlation in the 5f bands of plutonium, so the real states at the Fermi level may be quite different.", "r²SCAN+rVV10 can give a metal moments that are too large, or that the real one lacks, and can choose the wrong order."], "caution": "The crystal's structure or ground state is in some doubt; see the notes after the results.", "structure": {"cell": {"a": 9.207, "c": 25.017}, "sites": [["Rb", "3a", 0, 0, 0], ["Rb", "9e", 0.5, 0, 0], ["Pu", "9d", 0.5, 0, 0.5], ["Sn", "3b", 0, 0, 0.5], ["Te", "6c", 0, 0, 0.2338], ["Te", "18h", 0.1629, 0.8371, 0.0995]], "relaxed_in": "r²SCAN+rVV10", "starting_structure": "a calculated one from the Alexandria database"}, "values": {"band_gap_eV": 0.0}, "ground_state": {"method": "r²SCAN+rVV10", "program": "dft", "energy_above_hull_meV_per_atom": 21, "band_gap_eV": 0.0, "band_gap_with_spin_orbit_eV": 0.0, "magnetic_order": "ferromagnetic", "kind_of_order_is_decided_in_this_method": false}, "notes_on_the_results": {"notes": ["It isn't counted as a half-metal in HSE06: the minority spin has a gap of 2.44 eV, but the Fermi level lies at or beyond its lower edge.", "The remaining notes are on the crystal's structure and ground state.", "The magnetic order is undecided, since the lowest states are too close to rank with confidence."]}, "run_times": {"this_property": ["HSE06 single point with band energies, 2 runs (16 atoms, 3×3×3 k-mesh, bands at 8 k-points, spin-polarised): 14 to 37 min each on 32 vCPUs (Intel Xeon).", "PBEsol+U single point, 2 runs (16 atoms, 9 k-points, spin-polarised): 41 to 70 s each on 4 vCPUs (Intel Xeon).", "PBEsol+U search for the lowest filling of the orbitals (16 atoms, 9 k-points, spin-polarised, light settings): 8.6 min on 4 vCPUs (Intel Xeon).", "Together these used 28 vCPU-hours."]}}